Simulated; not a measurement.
{"formula": "Ba3P3N7", "space_group": "P2/c", "property": "Seebeck coefficient against doping and temperature", "of": {"carriers": "holes"}, "method": {"name": "Boltzmann equation at a constant relaxation time, on HSE06's bands with spin–orbit coupling, as our own script fitted them to its levels and r²SCAN's", "program": "The DFT code and BoltzTraP2 26.3.1", "known_error": "In our only tests with gaps over 1 eV in r²SCAN, on three oxides and TiCoSb, whose gaps reach 2.2 eV, it fell short of all 14 measured coefficients, typically by a third."}, "notes": ["BoltzTraP2 interpolated the bands from 234 k-points that symmetry leaves distinct, and misses further points near the edges by about 2 meV.", "Each mass is that of one parabolic band with as many holes and the same conductivity or Seebeck coefficient.", "While one sign of carrier conducts, the coefficient depends on how the relaxation time changes with energy, and not on its length. The second set of values has scattering in proportion to the density of states, which in doped crystals missed measurements by more, nearly always falling short, and sometimes had the wrong sign.", "The highest power factor is sought among the dopings of 10¹⁷ to 10²¹ per cm³ that give the coefficient the carriers' own sign, and leave the Fermi level within 0.5 eV of the gap.", "Doping only moves the Fermi level in the static crystal's bands, which is crude at 10²¹ per cm³. Phonon drag and polarons are left out, and whether the crystal can be so doped or so heated isn't calculated.", "The remaining notes are on the crystal's structure and ground state.", "The gap in r²SCAN is typically 20 to 30% too narrow, by our tests."], "caution": "Some of these results are doubtful; see the notes after them.", "values": {"net_doping_per_cm3": [1e+18, 1e+19, 1e+20, 1e+21], "seebeck_coefficient_microvolt_per_K": {"300 K": [650, 452, 256, 79], "600 K": [715, 517, 319, 124], "900 K": [747, 548, 350, 152]}, "seebeck_coefficient_with_scattering_by_density_of_states_microvolt_per_K": {"300 K": [617, 420, 230, 66], "600 K": [691, 493, 295, 101], "900 K": [722, 524, 326, 126]}, "seebeck_coefficient_by_axis_microvolt_per_K": {"best conducting": {"300 K": [649, 451, 255, 79], "600 K": [714, 516, 318, 123], "900 K": [746, 547, 349, 151]}, "second": {"300 K": [651, 453, 258, 80], "600 K": [718, 519, 321, 127], "900 K": [749, 550, 352, 153]}, "third": {"300 K": [644, 446, 250, 73], "600 K": [709, 511, 313, 121], "900 K": [751, 553, 355, 163]}}, "conductivity_over_relaxation_time_1e18_per_ohm_m_s": {"300 K": [0.018, 0.18, 1.8, 16], "600 K": [0.016, 0.16, 1.5, 14], "900 K": [0.013, 0.13, 1.3, 12]}, "conductivity_over_relaxation_time_by_axis_1e18_per_ohm_m_s": {"best conducting": {"300 K": [0.035, 0.35, 3.4, 30], "600 K": [0.03, 0.3, 3.0, 26], "900 K": [0.025, 0.25, 2.5, 22]}, "second": {"300 K": [0.018, 0.18, 1.8, 16], "600 K": [0.016, 0.16, 1.6, 14], "900 K": [0.014, 0.14, 1.4, 12]}, "third": {"300 K": [0.00094, 0.0094, 0.092, 0.76], "600 K": [0.00078, 0.0077, 0.076, 0.66], "900 K": [0.00065, 0.0065, 0.065, 0.57]}}, "fermi_level_below_the_valence_band_top_eV": {"300 K": [-0.14, -0.08, -0.01, 0.09], "600 K": [-0.32, -0.2, -0.08, 0.08], "900 K": [-0.53, -0.35, -0.17, 0.04]}, "conductivity_mass_in_electron_masses": {"300 K": [1.6, 1.6, 1.6, 1.8], "600 K": [1.8, 1.8, 1.8, 2.0], "900 K": [2.1, 2.1, 2.2, 2.4]}, "seebeck_mass_in_electron_masses": {"300 K": [3.4, 3.4, 3.3, 2.7], "600 K": [2.8, 2.8, 2.7, 2.4], "900 K": [2.4, 2.4, 2.3, 2.1]}, "highest_power_factor_over_relaxation_time_1e10_W_per_m_K2_s": {"300 K": 14, "600 K": 24, "900 K": 28}, "doping_at_that_power_factor_per_cm3": {"300 K": 3e+20, "600 K": 5e+20, "900 K": 7e+20}, "seebeck_coefficient_at_that_power_factor_microvolt_per_K": {"300 K": 163, "600 K": 178, "900 K": 188}, "gap_of_these_bands_eV": 3.92}, "structure": {"cell": {"a": 7.162, "b": 7.83, "c": 7.214, "beta": 104.29}, "sites": [["Ba", "2e", 0, 0.0386, 0.25], ["Ba", "4g", 0.2387, 0.394, 0.9589], ["P", "2f", 0.5, 0.1202, 0.25], ["P", "4g", 0.3332, 0.2017, 0.577], ["N", "2f", 0.5, 0.7082, 0.25], ["N", "4g", 0.1244, 0.2772, 0.5696], ["N", "4g", 0.3342, 0.0075, 0.1059], ["N", "4g", 0.3899, 0.2509, 0.3693]], "relaxed_in": "r²SCAN", "starting_structure": "a guess, made by putting other elements into another crystal's structure, and relaxing or resizing it with learned potentials"}, "ground_state": {"method": "r²SCAN", "program": "dft", "energy_above_hull_meV_per_atom": 0, "magnetic_order": "none"}, "notes_on_the_results": {"notes": ["The bands are r²SCAN's, corrected by a fit to HSE06's own levels at 36 k-points. Near the edges the fit misses a point that is left out of it by about 2 meV, on average.", "The bands have a gap of 3.92 eV, against a gap of 3.13 eV in r²SCAN with spin–orbit coupling.", "Within 0.3 eV of their top, the valence bands have maxima at a point near k = (0.07, 0.5, −0.45) (2 valleys) and at the zone-boundary point k = (0, 0, 0.5) (one valley, 0.02 eV lower). Here k is in the reciprocal axes of the conventional cell. Valleys with a barrier of under 15 meV between them count as one.", "The values without an axis are for grains of all orientations side by side. In so low a symmetry the axes are the conductivity's principal ones, which are found anew at each doping and temperature. It can conduct under 5% as well along the third as it does at best, so the coefficient there is of little use."]}, "run_times": {"this_property": ["r²SCAN+SOC single point with band energies, 7 runs (26 atoms, 30 k-points): from 15 s (bands at 6 k-points) to 72 s (bands at 69 k-points) on 16 vCPUs (AMD EPYC), summing to 5.0 min.", "Gaussian-process model of a hybrid's correction to the bands, 3 runs: 2 to 3 s each on 4 vCPUs, summing to 7 s.", "HSE06+SOC single point with band energies, 3 runs (26 atoms, 12 k-points, light settings): from 58 s (bands at 9 k-points) to 91 s (bands at 12 k-points) on 32 vCPUs (AMD EPYC), summing to 3.5 min.", "BoltzTraP2, band interpolation and Boltzmann transport (26 atoms, 14 bands, 234 irreducible k-points): 6 s on 4 vCPUs (AMD EPYC).", "BoltzTraP2, band interpolation and search for valleys (26 atoms, 14 bands, 234 irreducible k-points): 3 s on 4 vCPUs (AMD EPYC).", "Together these used 3.2 vCPU-hours."]}}